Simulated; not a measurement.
{"formula": "LaAgGa", "space_group": "P-6m2", "property": "optical response and colour of a metal", "method": {"name": "r²SCAN", "program": "dft", "known_error": "In our tests on 21 metals, its reflectance near 633 nm missed the measured one by 4 percentage points in the median, but by 19 to 28 in copper, TiN and AuAl₂, and in an earlier test by 38 in VN."}, "notes": ["The spectrum is that of independent particles, without local fields or spin–orbit coupling. The free electrons' damping isn't calculated, but taken as 0.1 eV. The transitions between bands are smeared by 0.1 eV, and their lifetimes, which would smooth peaks and dips, are left out.", "A reflectance is a flat surface's at normal incidence, and the colour is that of its mirror reflection in daylight. They and ε are means over polarisations. The film is free-standing and has that mean ε, and the sunlight is AM1.5G. The sphere is far smaller than the wavelength, and a value for a range is a mean over photon energy.", "r²SCAN puts the filled d bands of Ag too high, so any transitions from them begin too low, in a true metal by some tenths of an eV. r²SCAN misplaces the f levels of La, so the transitions from or to them are unreliable.", "The lowest plasmon is taken as the first energy at which ε₁ rises through zero with an ε₂ under 2, or under 5 if that zero is sharp. The strongest peak of energy loss can lie far higher. Over 8 eV ε₁ often grazes zero, so the plasmon can be many eV wide, and another zero could have counted. Its energy hasn't been tested against measurement."], "caution": "The crystal's structure or ground state is in some doubt; see the notes after the results.", "structure": {"cell": {"a": 4.708, "c": 7.499}, "sites": [["La", "1a", 0, 0, 0], ["La", "1b", 0, 0, 0.5], ["Ag", "2h", "1/3", "2/3", 0.2445], ["Ga", "2i", "2/3", "1/3", 0.2799]], "relaxed_in": "r²SCAN", "starting_structure": "a calculated one from the Alexandria database"}, "values": {"unscreened_plasma_energy_of_free_electrons_eV": 2.64, "least_unscreened_plasma_energy_over_polarisations_eV": 2.48, "polarisation_of_plasmon_and_onset": "none, as they are those of the mean ε", "lowest_plasmon_eV": 12.08, "interband_onset_eV": null, "reflectance_percent": {"450 nm": 50, "550 nm": 56, "633 nm": 58, "650 nm": 59}, "permittivity_at_633_nm": {"ε1": -4.0, "ε2": 20}, "interband_ε2": {"0.5 eV": 44, "0.75 eV": 37, "1 eV": 39, "1.25 eV": 24, "1.5 eV": 28, "2 eV": 19, "3 eV": 8.8, "5 eV": 6.1}, "plasmonic_quality_−ε1/ε2_at_633_nm": 0.2, "colour_CIELAB": {"L*": 80, "a*": -3, "b*": 5, "C*": 6}, "sunlight_absorbed_by_an_opaque_piece_percent": 43, "daylight_through_a_10_nm_film_percent": 25, "width_of_hyperbolic_range_eV": 0.0, "absorption_of_a_small_sphere_in_water_um2_per_um3": {"400 to 700 nm": 21, "700 to 1350 nm": 4.8}, "mean_interband_ε2_from_800_to_2500_nm": 33}, "ground_state": {"method": "r²SCAN", "program": "dft", "energy_above_hull_meV_per_atom": 24, "magnetic_order": "none"}, "notes_on_the_results": {"notes": ["The free electrons' plasma energy is 2.64 eV (2.7 across c and 2.5 along c). The mean ε₁ first rises through zero at 0.50 eV, but with an ε₂ of 49 that is too damped to count as a plasmon. The lowest zero that is sharp, or has little loss, is the plasmon at 12.08 eV.", "Up to 8 eV, the mean ε₂ of the transitions between bands has a local peak of 10 at 4.2 eV. It is already over 1 at 0.3 eV, the lowest energy that is looked at, so no onset is given. A clear window, in which it stays under 1 just above the plasmon, is looked for only where the plasmon lies under 5 eV.", "The absorption of a small sphere of it in water has no strong, clear peak between 0.5 and 5 eV, but rises to 80 μm² per μm³ by 5 eV. The sphere's plasmon needs ε₁ near −3.5 and a small ε₂.", "From 3.25 eV to 4.25 eV, ε₁ is negative for one polarisation and positive for another, and that is the widest of several such stretches. But to count as hyperbolic it has to be larger in size than ε₂ in both, and no such range is 0.05 eV wide. Within that stretch it comes nearest at 3.76 eV, where ε is 2.6 + 8.3i across c and −2.9 + 8.2i along c.", "The remaining notes are on the crystal's structure and ground state.", "The crystal lies 24 meV per atom above another structure of this formula, one built by analogy with a form of CeAgGa, in space group Imm2."]}, "run_times": {"this_property": ["r²SCAN single point with independent-particle optics (6 atoms, 486 k-points, 109 bands, k·p interpolation between the k-points): 61 s on 4 vCPUs (AMD EPYC)."]}}